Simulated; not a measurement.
{"formula": "C13H15NO5", "space_group": "P-1", "property": "band gap", "method": {"name": "HSE06, without phonons or spin–orbit coupling, but for the values that name the coupling", "program": "dft", "known_error": ""}, "notes": ["Coordinates of k are in the reciprocal axes of the conventional cell."], "structure": {"cell": {"a": 6.566, "b": 8.144, "c": 12.24, "alpha": 85.35, "beta": 79.32, "gamma": 66.62}, "sites": [["C", "2i", 0.043, 0.1195, 0.1703], ["C", "2i", 0.0703, 0.2106, 0.0729], ["C", "2i", 0.0789, 0.6361, 0.0976], ["C", "2i", 0.0922, 0.7351, -0.0027], ["C", "2i", 0.1482, 0.5646, 0.6145], ["C", "2i", 0.151, 0.9189, 0.7986], ["C", "2i", 0.2183, 0.69, 0.4283], ["C", "2i", 0.2431, 0.5883, 0.161], ["C", "2i", 0.2806, 0.7794, 0.9653], ["C", "2i", 0.3145, 0.8686, 0.8665], ["C", "2i", 0.3498, 0.0551, 0.6653], ["C", "2i", 0.4349, 0.1, 0.3839], ["C", "2i", 0.4288, 0.643, 0.1315], ["H", "2i", 0.0657, 0.4003, 0.8779], ["H", "2i", -0.0171, 0.5702, 0.6066], ["H", "2i", 0.0286, 0.8262, 0.5697], ["H", "2i", 0.065, 0.6899, 0.4066], ["H", "2i", 0.1655, 0.0765, 0.2261], ["H", "2i", 0.2185, 0.2415, 0.0478], ["H", "2i", 0.1584, 0.5764, 0.7009], ["H", "2i", 0.2558, 0.7998, 0.386], ["H", "2i", 0.2426, 0.5087, 0.2362], ["H", "2i", 0.3109, 0.7422, 0.5721], ["H", "2i", 0.279, 0.4402, 0.5803], ["H", "2i", 0.3553, 0.5617, 0.4067], ["H", "2i", 0.3031, 0.1522, 0.5981], ["H", "2i", 0.3808, 0.1204, 0.7315], ["H", "2i", 0.4641, 0.8979, 0.8459], ["O", "2i", 0.1612, 1.0078, 0.7012], ["O", "2i", 0.2642, 0.0616, 0.404], ["O", "2i", 0.422, 0.382, 0.8154], ["O", "2i", 0.4443, 0.2453, 0.4037], ["O", "2i", 0.4403, 0.7353, 0.0313], ["N", "2i", 0.1796, 0.7171, 0.5498]], "relaxed_in": "r²SCAN+rVV10", "starting_structure": "a measured one from the Crystallography Open Database"}, "values": {"band_gap_eV": 3.41, "gap_type": "indirect", "valence_top_at": "zone-boundary point k = (0, 0.5, 0)", "conduction_bottom_at": "zone-boundary point k = (0, 0, 0.5)", "least_direct_gap_eV": 3.5, "least_direct_gap_at": "Γ", "band_gap_with_spin_orbit_eV": 3.41}, "ground_state": {"method": "r²SCAN+rVV10", "program": "dft", "energy_above_hull_meV_per_atom": 191, "band_gap_eV": 2.68, "magnetic_order": "none"}, "notes_on_the_results": {"notes": ["Spin–orbit coupling doesn't change the gap in r²SCAN on this structure, and so is taken not to change HSE06's.", "The remaining notes are on the crystal's structure and ground state.", "Its volume ends 7% smaller than in the measured structure from which it began. The calculation leaves out thermal and zero-point expansion."]}, "run_times": {"this_property": ["HSE06 single point with band energies (68 atoms, 18 k-points, bands at 6 k-points): 34 s on 32 vCPUs (Intel Xeon).", "r²SCAN single point, 2 runs (68 atoms): 15 s (18 k-points) and 31 s (80 k-points) on 16 vCPUs (Intel Xeon).", "r²SCAN single point with band energies, 2 runs (68 atoms, 18 k-points): 47 s (bands at 110 k-points) and 48 s (bands at 51 k-points) on 16 vCPUs (Intel Xeon).", "r²SCAN+SOC single point with band energies (68 atoms, 18 k-points, with a search for the band edges over many further k-points): 35 s on 16 vCPUs (Intel Xeon).", "Together these used 65 vCPU-minutes.", "Of these, the runs added for a study of the band edges with spin–orbit coupling (methods run: r²SCAN, r²SCAN+SOC) used 47 vCPU-minutes.", "A calculation may also rest on runs that weren't added for it."]}}